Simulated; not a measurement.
{"formula": "Sr2V0.267Fe0.733O4", "space_group": "I4/mmm", "property": "random alloy", "of": {"alloy": "Sr2V1-xFexO4", "x": 0.733}, "method": {"name": "r²SCAN+U (U = 2.5 eV on Fe and 1 eV on V) on a special quasirandom cell of 105 atoms, at 0 K and without the entropy of mixing; the gap is HSE06's without spin–orbit coupling, from that cell's highest filled level to its lowest empty one", "program": "The DFT code, and icet 4.0 for the arrangement", "known_error": "In our tests on 44 magnetic insulators of 3d metals, HSE06 missed the measured gap, mostly an edge of absorption, by 0.7 eV on average, and was usually too wide."}, "notes": ["The gap is that of one small arrangement, whose outermost levels may lie on a few atoms, so it can differ in a larger cell.", "In our tests two codes' mixing energies differed by up to 1.3 meV per atom, which here would be 0.05 eV in the interaction parameter.", "HSE06 can hold up the moments of an open d shell, and open a false gap in a compound that is really a metal, or make a real gap far too wide.", "r²SCAN+U can choose the wrong magnetic order for an end member, or give one to a crystal that really has none.", "The cell holds only 4 V atoms, so it is a rough stand-in for a random alloy.", "The distances are means over each shared site's 6 nearest atoms.", "The formation energy is relative to fcc Sr (ferromagnetic in r²SCAN, unlike the real metal; the moments lower it by about 8 meV per atom), Fe's fitted energy, V's fitted energy and O₂'s fitted energy.", "Our list of phases has no other structure of this formula, so none was compared."], "caution": "Some of these results are doubtful; see the notes after them.", "structure": {"cell": {"a": 3.864, "c": 12.496}, "sites": [["Sr", "4e", 0, 0, 0.3561], [{"V": 0.267, "Fe": 0.733}, "2a", 0, 0, 0], ["O", "4c", 0, 0.5, 0], ["O", "4e", 0, 0, 0.1572]], "relaxed_in": "r²SCAN+U", "starting_structure": "one between the relaxed Sr2VO4 and Sr2FeO4, both begun in the structure of Sr2VO4, which is a measured one from the Crystallography Open Database"}, "values": {"band_gap_eV": 0.79, "mixing_energy_meV_per_atom": -26.1, "interaction_parameter_eV_per_shared_site": -0.933, "formation_energy_eV_per_atom": -2.674, "net_spin_moment_μB_per_atom": 0.46, "mean_sizes_of_spin_moments_in_atomic_spheres_μB": {"Fe": 3.61, "V": 0.05, "O": 0.06}, "density_g_per_cm3": 5.23, "volume_Å3_per_atom": 13.33, "volume_above_vegards_law_percent": 0.7, "mean_nearest_neighbour_distances_Å": {"V–O": 1.89, "Fe–O": 1.96}}, "ground_state": {"method": "r²SCAN+U", "program": "dft", "energy_above_hull_meV_per_atom": 24}, "notes_on_the_results": {"notes": ["Among measured and predicted phases the hull is of Sr2FeO4 (I4/mmm), Sr3V2O8 (R-3m), Sr3Fe2O6 (I4/mmm) and SrO (Fm-3m), and lies 50 meV per atom below the end members in this structure, from which the mixing energy is taken.", "The cell's spins were started in the ferromagnetic order that was found for Sr2FeO4, with its ions' orbitals filled as in the end members. Another cell, which was started in Sr2VO4's order, gave a mixing energy of −14.4 meV per atom, at x = 0.75. No other start was tried, so a lower state may exist, and a real alloy's spins may be disordered. The mixing energy is taken from each end member's own lowest state, which for Sr2VO4 is antiferromagnetic.", "A U can give moments to a compound with one d electron that really has none, as it does the metal SrVO₃, and VO₂, whose ions really pair. An end member here has similarly small moments, so the alloy's values may share that doubt.", "The structure is the supercell's average, in Sr2VO4's symmetry, and the atoms lie up to 0.13 Å from its sites. A learned potential took the relaxation's first steps, and DFT finished it."]}, "run_times": {"this_property": ["r²SCAN+U single point, 33 runs: from 4 s (14 atoms, 36 k-points, spin-polarised, light settings) to 1.7 min (7 atoms, 100 k-points, spin-polarised) on 4 vCPUs, summing to 8.2 min.", "r²SCAN+U single point, 10 runs (spin-polarised): from 6 s (14 atoms, 144 k-points, light settings) to 76 s (14 atoms, 256 k-points) on 16 vCPUs (AMD EPYC), summing to 4.5 min.", "r²SCAN+U single point, 2 runs (spin-polarised): 52 min (105 atoms, 80 k-points) and 67 min (112 atoms, 75 k-points) on 32 vCPUs (Intel Xeon).", "r²SCAN+U search for the lowest filling of the orbitals, 7 runs (spin-polarised, light settings): from 4 s (7 atoms, 32 k-points) to 3.7 min (14 atoms, 3×3×3 k-mesh) on 4 vCPUs (AMD EPYC), summing to 6.5 min.", "r²SCAN+U relaxation (7 atoms, 243 k-points, spin-polarised, 7 steps): 40 s on 4 vCPUs (AMD EPYC).", "r²SCAN+U relaxation, 8 runs (spin-polarised): from 20 s (14 atoms, 120 k-points, 3 steps) to 18 min (14 atoms, 120 k-points, 17 steps) on 16 vCPUs (AMD EPYC), summing to 25 min.", "r²SCAN+U relaxation, 2 runs (spin-polarised, 6 steps): 60 min (112 atoms, 48 k-points) and 61 min (105 atoms, 36 k-points) on 32 vCPUs (AMD EPYC).", "r²SCAN+U relaxation, with its SCF unconverged (14 atoms, 120 k-points, spin-polarised, 5 steps): 1.9 min on 16 vCPUs (AMD EPYC).", "r²SCAN+U single point with band energies, 5 runs (spin-polarised): from 11 s (7 atoms, 1,600 k-points, bands at 14 k-points) to 18 s (14 atoms, 200 k-points, bands at 37 k-points) on 16 vCPUs (AMD EPYC), summing to 72 s.", "r²SCAN+U single point with band energies, 2 runs (105 atoms, 80 k-points, spin-polarised): 86 min (bands at 113 k-points) and 95 min (bands at 97 k-points) on 32 vCPUs (Intel Xeon).", "The learned potential PET-OMat, first guess at the structure, which DFT may not use (7 atoms): 6 s on 4 vCPUs (Intel Xeon).", "The learned potential PET-OMat, relaxations of the shaken end members, with the choice of their supercell, 2 runs: 27 s (105 atoms) and 27 s (112 atoms) on 4 vCPUs (Intel Xeon).", "icet and the learned potential PET-OMat, search for a special quasirandom structure, and its relaxation to start DFT from, 2 runs: 33 s (105 atoms) and 39 s (112 atoms) on 4 vCPUs (Intel Xeon).", "r²SCAN+U relaxation, unconverged, 10 runs (spin-polarised, 6 steps): from 46 min to 3.1 h (both of those: 112 atoms, 48 k-points) on 32 vCPUs, summing to 18 h.", "HSE06 single point with band energies (105 atoms, 8 k-points, bands at 3 k-points, spin-polarised): 3.9 h on 32 vCPUs (AMD EPYC).", "PBEsol+U single point, 6 runs (105 atoms, 4 k-points, spin-polarised): 2.0 to 2.5 min each on 16 vCPUs, summing to 14 min.", "PBEsol+U search for the lowest filling of the orbitals (105 atoms, 4 k-points, spin-polarised, light settings): 26 min on 16 vCPUs (AMD EPYC).", "HSE06 single point with band energies, unfinished (105 atoms, 8 k-points, bands at 3 k-points, spin-polarised): 15 h on 32 vCPUs (AMD EPYC).", "Together these used 1417 vCPU-hours.", "Its runs, timed or not, include those on its pure end members."]}}